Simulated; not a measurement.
{"material": "amorphous SiO₂/largely crystalline HfO₂ with an oxide layer of 75% Ge and 25% Ta", "family": "dipole layers between amorphous silica and largely crystalline hafnia", "design": {"dopant": "Ta", "codopant": "Ge", "share": 75}, "added_cations_1e14_per_cm2": {"Ge": 5.44, "Ta": 1.81}, "method": "Learned potentials made this structure. NEP89 quenched the two films, and PET-MAD relaxed them, and then, with every mass set to 25 u, melted the middle of the stack at 5000 K, held it at 3200 K for 4.5 ps, cooled it to 1400 K in 9 ps and then to 100 K, and relaxed it. r²SCAN at 500 eV (PAW, Γ point, dipole correction) then relaxed it for up to 12 steps, towards 0.12 eV/Å. Atoms tagged 0 stayed where the potentials put them, and those tagged 2 moved as one body. The undoped stacks' and crystalline oxides' values were calculated beforehand in the DFT code, with the same PAW files. A threshold shift is the vacuum step of a blank, which is the same stack with a layer of HfO₂, less this stack's.", "check_against_measurements": "This method missed its check: for six elements, differences between mean shifts were 0.32 V off, where 0.25 was allowed and predicting no change gives 0.44. That supports a large change's direction, and not its size. The other quantities are unchecked. No measured shift was compared for Ge.", "limits": "There is no silicon channel, gate metal or fixed charge, and the layer was put at the interface by hand. The potentials have no explicit long-range electrostatics. PET-MAD's energies favour large dipoles more than r²SCAN's do, so it probably exaggerates differences between layers. The slab's free faces can set its gap. The melt's height is fixed by an assumed volume for each oxide, which the added thickness mostly repeats.", "note": "This is one small glass. Its step scatters from glass to glass by 0.6 to 1.2 V, depending on the layer, so only the mean of many is a prediction. A state's shares are as the DFT code divides it among the atoms, and another division would give other shares.", "zero_of_the_shifts": "The blank only adds HfO₂ to HfO₂, which should shift nothing, yet its vacuum step lies 0.26 ± 0.05 V from that of the stack with no layer, for an unknown cause. So the zero of these shifts is unsure by about that much, and those from the blank were mostly more negative than the measured ones. This layer's mean shift is negative from the blank and positive from the stack with no layer, so the calculation doesn't show which way it moves a threshold.", "threshold_shift_of_all_cells_V": {"mean": -0.209, "standard_error": 0.072, "cells": 126, "mean_from_the_stack_with_no_layer": 0.06}, "r2SCAN": {"vacuum_step_hafnia_less_silica_eV": -1.363, "slab_gap_eV": 4.077, "highest_filled_state_shares": {"O": 0.94, "Si": 0.0, "Hf": 0.06, "Ta": 0.0, "Ge": 0.0}, "lowest_empty_state_shares": {"O": 0.56, "Si": 0.02, "Hf": 0.12, "Ta": 0.09, "Ge": 0.22}, "threshold_shift_V": -0.033, "largest_force_left_eV_per_angstrom": 0.06, "dopants": {"Ge": {"effective_coordination_number": 4.32, "oxygen_bond_angstrom": 1.783, "share_of_its_oxygens_on_Si": 0.24, "share_of_its_oxygens_on_Hf": 0.52}, "Ta": {"effective_coordination_number": 4.55, "oxygen_bond_angstrom": 1.926, "share_of_its_oxygens_on_Si": 0.0, "share_of_its_oxygens_on_Hf": 0.73}}, "Si_O_Si_bridges": 43, "oxygens_on_one_Si": 10, "O_O_bonds": 0}, "structure_from_the_learned_potentials": {"cell_angstrom": [10.5, 10.5, 29.0], "elements": "O O Si O Si O O O O O Si Si O O O O O O O Si O O Si O O O O O Si O O O O Si O Si O Si O O Si O O O Si O O O Si O Si Si Si Si Si O O O O O O O O O Si Si Si Si O Si O Si O O O Hf O O O O O O O Hf Hf O O O O O Hf Hf O O O O O O Hf Hf O O Hf O Hf O O Hf Hf O Hf Hf O O Hf O Hf O O Hf O O O O O O Hf O Hf O O Hf O O O Hf O Hf Hf O O Hf Hf O Ta O O Ge O Ge O O O O Ge O Ge O O O O Ta O Ge Ge O O O O", "tags": "1110110010000111110001001100101010111010100110110100000000110000011111112122121211122221112122111121111112211221122212222121222211221112112221121111111111111111111111111", "positions_angstrom": [[1.289, 6.469, 11.838], [10.13, 4.231, 9.202], [2.187, 0.527, 9.355], [2.556, 7.418, 8.576], [0.806, 0.292, 11.898], [10.189, 1.97, 15.243], [2.048, 0.667, 7.749], [3.734, 3.728, 5.815], [1.996, 9.45, 9.591], [0.396, 8.59, 7.531], [4.088, 7.032, 8.226], [5.14, 9.681, 6.696], [4.251, 5.845, 7.138], [1.884, 1.0, 12.88], [4.783, 10.432, 11.608], [9.031, 4.834, 11.617], [0.124, 7.592, 9.863], [8.274, 9.771, 17.515], [7.866, 5.01, 7.426], [4.957, 4.532, 6.5], [5.914, 10.472, 7.898], [8.177, 0.049, 9.253], [1.022, 4.642, 8.389], [4.654, 8.32, 7.436], [6.255, 1.636, 10.243], [6.419, 8.954, 10.118], [7.579, 8.41, 7.727], [7.849, 2.363, 8.166], [8.957, 3.942, 10.277], [9.134, 9.117, 5.654], [2.001, 3.947, 12.352], [1.551, 3.405, 7.477], [7.439, 4.3, 9.749], [1.189, 8.236, 8.879], [6.821, 9.309, 12.801], [0.194, 7.64, 11.49], [4.808, 7.872, 11.848], [7.139, 3.821, 8.246], [3.846, 5.515, 11.516], [9.204, 5.132, 5.283], [2.236, 5.202, 11.342], [6.347, 9.361, 5.621], [3.873, 10.435, 6.023], [1.991, 4.948, 9.697], [5.736, 9.157, 11.578], [7.524, 7.031, 5.54], [6.638, 6.127, 11.427], [1.044, 1.01, 10.43], [2.306, 0.413, 6.165], [3.61, 1.222, 9.72], [7.704, 5.474, 5.878], [7.001, 9.549, 8.721], [0.225, 5.644, 5.671], [2.143, 3.384, 5.935], [7.676, 8.526, 6.102], [5.615, 3.677, 7.717], [6.231, 4.824, 5.471], [2.024, 1.841, 5.432], [4.983, 6.623, 9.482], [8.839, 2.336, 10.556], [0.423, 7.21, 5.215], [0.58, 5.734, 7.265], [1.295, 9.807, 5.5], [1.266, 4.502, 5.106], [0.193, 8.676, 5.94], [5.081, 6.465, 11.089], [8.116, 6.093, 12.105], [7.771, 1.571, 9.6], [9.128, 7.359, 11.886], [6.809, 2.732, 14.394], [4.347, 2.415, 12.008], [4.767, 1.367, 10.861], [9.22, 6.814, 22.059], [4.768, 2.46, 17.155], [7.47, 9.567, 23.832], [5.722, 8.278, 23.453], [5.638, 9.937, 15.749], [2.224, 4.294, 21.869], [4.007, 10.494, 20.25], [3.974, 1.884, 23.891], [0.741, 2.803, 19.792], [2.6, 7.865, 18.767], [2.085, 6.911, 14.898], [9.226, 3.036, 23.457], [0.471, 0.45, 22.358], [5.728, 4.286, 21.872], [0.476, 1.884, 23.886], [7.376, 10.192, 20.176], [0.574, 8.319, 20.211], [7.5, 2.708, 19.886], [9.22, 8.279, 23.451], [9.868, 0.269, 16.666], [3.967, 9.568, 23.827], [7.471, 7.127, 23.879], [7.343, 3.072, 15.924], [2.043, 5.148, 18.11], [4.019, 2.955, 19.764], [5.217, 8.038, 19.772], [7.472, 5.695, 22.353], [9.373, 9.448, 19.679], [5.588, 10.122, 18.098], [4.034, 5.921, 16.681], [5.845, 3.782, 19.86], [0.265, 9.792, 18.146], [2.027, 9.785, 19.575], [3.969, 7.129, 23.879], [3.972, 4.324, 23.825], [2.315, 3.961, 19.814], [9.388, 3.44, 19.905], [0.467, 9.57, 23.823], [3.97, 5.697, 22.353], [9.279, 3.577, 16.479], [7.331, 5.439, 20.199], [7.476, 1.882, 23.894], [3.972, 0.45, 22.365], [0.473, 4.325, 23.82], [4.296, 6.773, 18.629], [5.726, 9.537, 21.874], [2.222, 6.817, 22.055], [5.726, 3.032, 23.459], [2.224, 1.564, 22.071], [0.454, 4.497, 15.83], [5.721, 6.811, 22.062], [2.831, 0.214, 17.802], [2.219, 9.54, 21.869], [9.224, 4.289, 21.869], [2.225, 3.036, 23.455], [5.725, 1.561, 22.078], [5.041, 4.195, 16.221], [9.189, 4.603, 18.288], [9.222, 1.565, 22.073], [7.473, 0.448, 22.366], [0.502, 5.381, 20.244], [0.387, 0.29, 20.317], [9.884, 7.426, 14.469], [2.221, 8.281, 23.448], [0.661, 9.675, 15.496], [7.726, 6.118, 18.35], [0.471, 5.699, 22.347], [7.476, 4.323, 23.827], [9.216, 9.54, 21.872], [0.684, 6.854, 18.91], [3.001, 2.538, 13.409], [0.472, 7.129, 23.875], [4.209, 0.735, 16.708], [8.254, 5.76, 16.319], [8.465, 0.174, 14.821], [5.622, 9.72, 19.938], [9.559, 2.033, 17.706], [9.275, 1.482, 13.837], [6.194, 1.26, 14.079], [5.941, 4.845, 18.073], [0.655, 6.987, 16.898], [7.731, 5.968, 13.679], [8.321, 6.907, 15.002], [6.328, 7.459, 17.597], [6.696, 9.091, 17.039], [3.113, 4.01, 15.265], [5.584, 3.788, 14.316], [9.822, 0.734, 12.418], [7.358, 8.376, 15.338], [2.061, 5.406, 16.11], [9.093, 7.482, 18.911], [6.822, 10.097, 14.347], [0.749, 7.967, 15.413], [0.701, 9.135, 11.966], [3.465, 1.248, 15.122], [8.173, 2.808, 13.484], [3.983, 5.527, 20.143]]}, "structure_after_r2SCAN": {"cell_angstrom": [10.5, 10.5, 29.0], "elements": "O O Si O Si O O O O O Si Si O O O O O O O Si O O Si O O O O O Si O O O O Si O Si O Si O O Si O O O Si O O O Si O Si Si Si Si Si O O O O O O O O O Si Si Si Si O Si O Si O O O Hf O O O O O O O Hf Hf O O O O O Hf Hf O O O O O O Hf Hf O O Hf O Hf O O Hf Hf O Hf Hf O O Hf O Hf O O Hf O O O O O O Hf O Hf O O Hf O O O Hf O Hf Hf O O Hf Hf O Ta O O Ge O Ge O O O O Ge O Ge O O O O Ta O Ge Ge O O O O", "tags": "1110110010000111110001001100101010111010100110110100000000110000011111112122121211122221112122111121111112211221122212222121222211221112112221121111111111111111111111111", "positions_angstrom": [[1.278, 6.463, 11.829], [10.131, 4.222, 9.191], [2.196, 0.52, 9.347], [2.556, 7.418, 8.576], [0.824, 0.28, 11.877], [10.24, 1.998, 15.161], [2.048, 0.667, 7.749], [3.734, 3.728, 5.815], [2.011, 9.443, 9.59], [0.396, 8.59, 7.531], [4.088, 7.032, 8.226], [5.14, 9.681, 6.696], [4.251, 5.845, 7.138], [1.9, 1.0, 12.849], [4.776, 10.428, 11.598], [9.042, 4.845, 11.595], [0.122, 7.594, 9.858], [8.333, 9.769, 17.431], [7.866, 5.01, 7.426], [4.957, 4.532, 6.5], [5.914, 10.472, 7.898], [8.179, 0.044, 9.255], [1.022, 4.642, 8.389], [4.654, 8.32, 7.436], [6.262, 1.627, 10.237], [6.402, 8.943, 10.098], [7.579, 8.41, 7.727], [7.849, 2.363, 8.166], [8.959, 3.94, 10.266], [9.134, 9.117, 5.654], [1.996, 3.943, 12.337], [1.551, 3.405, 7.477], [7.439, 4.296, 9.747], [1.189, 8.236, 8.879], [6.853, 9.317, 12.739], [0.192, 7.638, 11.483], [4.815, 7.869, 11.854], [7.139, 3.821, 8.246], [3.836, 5.52, 11.514], [9.204, 5.132, 5.283], [2.23, 5.202, 11.335], [6.347, 9.361, 5.621], [3.873, 10.435, 6.023], [1.988, 4.953, 9.692], [5.731, 9.155, 11.558], [7.524, 7.031, 5.54], [6.633, 6.12, 11.403], [1.046, 1.001, 10.408], [2.306, 0.413, 6.165], [3.618, 1.214, 9.705], [7.704, 5.474, 5.878], [7.001, 9.549, 8.721], [0.225, 5.644, 5.671], [2.143, 3.384, 5.935], [7.676, 8.526, 6.102], [5.615, 3.677, 7.717], [6.231, 4.824, 5.471], [2.024, 1.841, 5.432], [4.978, 6.626, 9.483], [8.841, 2.336, 10.548], [0.423, 7.21, 5.215], [0.58, 5.734, 7.265], [1.295, 9.807, 5.5], [1.266, 4.502, 5.106], [0.193, 8.676, 5.94], [5.074, 6.464, 11.088], [8.114, 6.099, 12.065], [7.775, 1.566, 9.596], [9.118, 7.372, 11.858], [6.837, 2.756, 14.291], [4.353, 2.425, 11.974], [4.772, 1.359, 10.846], [9.284, 6.723, 21.969], [4.84, 2.451, 17.071], [7.534, 9.476, 23.742], [5.787, 8.187, 23.362], [5.701, 9.956, 15.675], [2.288, 4.203, 21.779], [4.071, 10.411, 20.166], [4.038, 1.793, 23.801], [0.804, 2.76, 19.665], [2.669, 7.826, 18.693], [2.151, 6.929, 14.818], [9.29, 2.944, 23.367], [0.536, 0.359, 22.268], [5.792, 4.195, 21.782], [0.54, 1.793, 23.796], [7.436, 10.13, 20.094], [0.636, 8.274, 20.104], [7.555, 2.678, 19.766], [9.285, 8.188, 23.361], [9.913, 0.287, 16.6], [4.031, 9.477, 23.737], [7.535, 7.036, 23.789], [7.351, 3.136, 15.826], [2.108, 5.137, 18.021], [4.074, 2.902, 19.674], [5.315, 7.961, 19.674], [7.536, 5.604, 22.262], [9.438, 9.404, 19.588], [5.646, 10.089, 18.027], [4.094, 5.907, 16.584], [5.899, 3.74, 19.758], [0.317, 9.802, 18.06], [2.09, 9.733, 19.476], [4.033, 7.038, 23.788], [4.036, 4.233, 23.734], [2.376, 3.908, 19.72], [9.449, 3.41, 19.777], [0.532, 9.479, 23.733], [4.034, 5.606, 22.262], [9.324, 3.606, 16.373], [7.403, 5.381, 20.111], [7.54, 1.791, 23.803], [4.036, 0.359, 22.274], [0.538, 4.234, 23.73], [4.355, 6.723, 18.544], [5.79, 9.446, 21.784], [2.287, 6.726, 21.964], [5.79, 2.942, 23.369], [2.289, 1.474, 21.98], [0.514, 4.51, 15.756], [5.786, 6.72, 21.972], [2.901, 0.194, 17.719], [2.283, 9.449, 21.779], [9.288, 4.198, 21.779], [2.289, 2.945, 23.365], [5.789, 1.47, 21.987], [5.111, 4.184, 16.127], [9.253, 4.611, 18.186], [9.287, 1.474, 21.983], [7.538, 0.356, 22.276], [0.556, 5.319, 20.153], [0.452, 0.235, 20.236], [9.948, 7.414, 14.397], [2.285, 8.19, 23.358], [0.689, 9.684, 15.404], [7.772, 6.102, 18.27], [0.535, 5.608, 22.257], [7.54, 4.232, 23.737], [9.28, 9.449, 21.782], [0.73, 6.803, 18.824], [3.019, 2.539, 13.384], [0.536, 7.038, 23.784], [4.28, 0.722, 16.636], [8.326, 5.78, 16.244], [8.502, 0.214, 14.769], [5.685, 9.652, 19.852], [9.58, 2.067, 17.617], [9.306, 1.508, 13.775], [6.253, 1.273, 13.989], [5.99, 4.843, 17.988], [0.726, 7.004, 16.819], [7.742, 5.978, 13.641], [8.375, 6.93, 14.93], [6.39, 7.443, 17.48], [6.756, 9.084, 16.955], [3.164, 3.988, 15.201], [5.597, 3.787, 14.195], [9.836, 0.726, 12.375], [7.431, 8.405, 15.258], [2.128, 5.415, 16.025], [9.145, 7.454, 18.819], [6.875, 10.114, 14.278], [0.811, 7.979, 15.331], [0.714, 9.125, 11.961], [3.522, 1.234, 15.058], [8.221, 2.841, 13.414], [4.051, 5.465, 20.055]]}, "run_times": ["melt and quench of 2 cells with the learned potential PET-MAD, 64 runs (169 atoms): 2,138 to 6,758 s each on 4 vCPUs (AMD EPYC, Intel Xeon).", "r²SCAN relaxation, 127 runs (169 atoms): 109 to 902 s each on 16 vCPUs (AMD EPYC, Intel Xeon).", "HSE06 single point, 4 runs (169 atoms): 449 to 876 s each on 16 vCPUs (AMD EPYC, Intel Xeon)."]}